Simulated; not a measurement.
{"formula": "Au3In2Sb", "space_group": "Cmcm", "property": "Mössbauer parameters", "of": {"nucleus": "197Au"}, "method": {"name": "r²SCAN", "program": "dft", "known_error": "Those of linear gold(I) were 11 to 38% too small, and those of square-planar gold(III) up to 1.9 mm/s off, most of all where the measured one is near zero."}, "notes": ["Spin–orbit coupling is left out, which can move the gradients at and beside Au, In and Sb. In our tests it moved some heavy elements' by next to nothing, and Bi's in Bi₂Se₃ by over half.", "Where the asymmetry is near 1, the signs and Vzz's axis say little."], "caution": "Some of these results are doubtful; see the notes after them.", "values": {"sites": {"Au1": {"isomer_shift_mm_per_s": null, "quadrupole_splitting_mm_per_s": -1.52, "Vzz_1e21_V_per_m2": -13.0, "asymmetry": 0.82, "Vzz_axis": "along c (towards a neighbouring Au)"}, "Au2": {"isomer_shift_mm_per_s": null, "quadrupole_splitting_mm_per_s": -1.51, "Vzz_1e21_V_per_m2": -14.1, "asymmetry": 0.25, "Vzz_axis": "along c (towards a neighbouring Au)"}}}, "structure": {"cell": {"a": 13.005, "b": 7.475, "c": 5.62}, "sites": [["Au", "4a", 0, 0, 0], ["Au", "8e", 0.3329, 0, 0], ["In", "8g", 0.1687, 0.1645, 0.25], ["Sb", "4c", 0, 0.6746, 0.25]], "relaxed_in": "r²SCAN", "starting_structure": "a calculated one from the Alexandria database"}, "ground_state": {"method": "r²SCAN", "program": "dft", "energy_above_hull_meV_per_atom": 4, "magnetic_order": "none"}, "notes_on_the_results": {"notes": ["The parameters are for atoms at rest. Velocities are for the γ ray of 77.3 keV. The splitting has the sign of eQVzz, for the ground level's tabulated quadrupole moment Q of +547 mb (Stone, IAEA, INDC(NDS)-0833, 2021). A site's number counts its element's sites in the structure's order.", "At Au1 the isomer shift comes out as +2.38 mm/s.", "At Au1, a coarser mesh of k-points changes the quadrupole splitting by 0.14 mm/s.", "At Au2 the isomer shift comes out as +2.41 mm/s.", "At Au2, a coarser mesh of k-points changes the quadrupole splitting by 0.08 mm/s.", "By Löwdin's projections in the DFT code, Au1's d orbitals hold 9.63 electrons, and dxy + dx²−y² − (dxz + dyz)/2 − dz² is 0.00, with z along the axis of Vzz; Au2's d orbitals hold 9.64 electrons, and dxy + dx²−y² − (dxz + dyz)/2 − dz² is 0.00, with z along the axis of Vzz. These counts move charge from anions to cations, so they compare only between sites with like neighbours, and to about 0.03 electron. A positive imbalance makes Vzz more positive, but uneven p orbitals, which aren't counted, often outweigh it.", "The isomer shift is against a source in Pt, from the density at the nucleus by a straight line that is fitted to the measured shifts of 12 sites. It misses those by nearly a fifth of their range, so the shift isn't given as a value."]}, "run_times": {"this_property": ["r²SCAN single point with electric field gradients (12 atoms, 720 k-points): 83 s on 4 vCPUs (Intel Xeon).", "r²SCAN single point with electric field gradients on a coarser k-mesh as a check (12 atoms, 320 k-points): 55 s on 4 vCPUs (Intel Xeon).", "r²SCAN single point (12 atoms, 336 k-points): 53 s on 16 vCPUs (AMD EPYC).", "Together these used 23 vCPU-minutes."]}}